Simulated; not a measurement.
{"material": "K on BP(110)", "family": "semiconductors under one contact", "design": {"semiconductor": "BP", "face": "(110)", "contact": "K"}, "name": "K on BP(110)", "semiconductor": "BP", "semiconductor_face": "(110)", "contact": "K", "contact_structure": "bcc", "contact_space_group": "Im-3m", "spin": "none, so any magnetic order is left out", "terminating_element": null, "segregated_element": null, "method": "Periodic cells of alternating semiconductor and contact, each with two interfaces and its own orientation of the contact, which takes the strain. The learned potential PET-MAD chose each cell's endings and arrangement. Our DFT code then relaxed all but the semiconductor's middle in r²SCAN (PAW, 480 eV). A barrier joins r²SCAN's Fermi level to the bulk's HSE06 band edges through the electrostatic potential in that middle, with spin–orbit coupling in the valence edge. It and the interface energy are means of the cell's two interfaces. The interface energy is against the bulk semiconductor and the strained contact, whose strain energy is the learned potential's, at the chemical potentials given, which are in the middle of any range that is left free, and against the pure element for any added atoms. That with no reservoir has each cell at the potentials that favour it least, of those that the two crystals allow. A relaxation has settled once its forces are under 0.12 eV/Å and the next step promises under 0.03 eV, or once they are under 0.35 eV/Å and two steps have gained under 0.03 eV.", "check_against_measurements": {"summary": "The calculated electron barriers were compared with 84 published values, for cleanly laid metals and a few silicides on 16 semiconductors, and their difference between two semiconductors under one contact was 0.42 eV off (root mean square), or 0.38 eV without two partly finished cases. Diamond, SiC, GaN and ZnO were then set aside, as their barriers had been 0.6 to 1.2 eV off in separate checks of changing the contact, and on the other eleven it was 0.30 eV off, against 0.58 eV for predicting none, with barriers that were 0.16 eV too low on average, and nearly 0.4 eV on ZnS, ZnTe and CdTe. The difference between two contacts on one III–V crystal was worse than predicting none, and so was that between two nitrides or other such compounds on Si or Ge. On Ge, counting a later comparison, six of the seven contacts that were calculated under 0.35 eV measure 0.49 to 0.60. The ordered alloys, InAs, GaSb, AlSb, AlP, BP, BAs, BeTe, CdSe, the polar faces of CdS, compound contacts on any of these but Si and Ge, hole barriers, interface energies and the effect of changing the face are unchecked.", "properties": {"electron barrier": {"bar": "missed, with an error in a change of 0.42 eV, against a bar of 0.40 and 1.50 for predicting no change, once two partly finished cases are counted", "least_change_taken_as_resolved": "0.45 eV"}}, "failed": {"a barrier's change between two contacts on one III–V crystal": "an error in a change of 0.22 eV, against a bar of 0.40 and 0.17 for predicting no change", "a barrier's change between two nitrides or other such compounds on Si or Ge": "an error in a change of 0.36 eV, against a bar of 0.40 and 0.26 for predicting no change"}}, "notes": ["with one cell, the barrier is that of the arrangement found, and another search could give a different one", "every interface is clean and at 0 K; the search lets the outer 3 to 4 Å of each crystal mix, which for a reactive metal can take up most or all of the contact, as that may be only 11 Å thick", "the search is short and can miss the lowest arrangement, and the barriers have no image lowering or band bending", "the k-mesh is shifted to leave out the zone's centre, so states at a band's very edge aren't sampled; a negative barrier means that the Fermi level lies in the band, and its size is rough", "VASP supplied the band edges' small steps from the k-mesh to the true extrema, and the spin–orbit shift"], "caution": "Some of these results are doubtful; see the notes after them.", "electron_barrier_eV": 1.14, "hole_barrier_eV": 0.81, "hse06_band_gap_eV": 1.95, "interface_energy_J_per_m2": 0.94, "interface_energy_with_no_reservoir_J_per_m2": 1.56, "values_are": "means over the cells", "cells_without_a_result": 0, "barrier_standard_error_eV": 0.34, "barrier_standard_error_is": "from the difference between a cell's two interfaces", "chemical_potentials_against_the_elements_eV": {"B": -0.48, "P": -0.48, "K": 0.0}, "cells": [{"contact_face": "(110)", "contact_strains_percent": [3.9, 3.9], "area_angstrom2": 43.6, "formula": "B36K11P43", "electron_barrier_eV": 1.14, "hole_barrier_eV": 0.81, "interface_energy_J_per_m2": 0.94, "rough_electron_barriers_at_the_semiconductors_upper_and_lower_faces_from_the_field_in_its_middle_eV": [1.48, 0.81], "k_mesh": [6, 4, 1], "largest_force_eV_per_angstrom": 0.075, "relaxation_settled": true, "thickest_mixed_layer_angstrom": 0.0, "contact_atoms": 11, "contact_atoms_over_3.6_angstrom_from_the_semiconductors": 6, "structure_from_the_learned_potential": {"lattice_angstrom": [[3.205, 4.532, 0.0], [-6.409, 4.532, 0.0], [-2.614, -1.396, 40.173]], "species": ["K", "K", "K", "P", "P", "P", "P", "B", "P", "P", "B", "B", "B", "P", "B", "P", "B", "P", "B", "P", "B", "P", "B", "P", "B", "P", "B", "P", "B", "P", "B", "P", "B", "P", "B", "P", "B", "P", "B", "P", "B", "P", "B", "P", "B", "P", "B", "P", "B", "P", "B", "P", "B", "P", "B", "P", "B", "P", "B", "P", "P", "B", "B", "P", "P", "B", "B", "P", "P", "B", "B", "P", "P", "B", "P", "B", "P", "B", "P", "P", "P", "P", "K", "K", "K", "K", "K", "K", "K", "K"], "cartesian_positions_angstrom": [[-5.645, 4.913, -11.207], [-1.371, 5.331, -10.87], [1.084, 3.347, -9.45], [-1.886, 2.124, -9.286], [-3.388, 3.668, -8.922], [-2.278, 7.423, -8.61], [1.653, 5.571, -7.337], [-6.229, 4.401, -7.249], [-4.791, 5.718, -7.27], [-1.672, 5.714, -7.167], [-3.227, 4.563, -7.186], [-0.026, 4.759, -6.996], [-1.613, 6.817, -5.553], [-3.198, 3.389, -5.627], [1.604, 2.266, -5.63], [-3.21, 7.932, -5.589], [-1.584, 2.248, -5.658], [-0.002, 3.408, -5.656], [-3.205, 4.532, -4.006], [-1.602, 5.665, -4.006], [0.0, 0.0, -4.006], [-4.807, 5.665, -4.006], [0.0, 4.532, -4.006], [-1.602, 1.133, -4.006], [-1.602, 6.798, -2.403], [-3.205, 3.399, -2.403], [1.602, 2.266, -2.403], [-3.205, 7.931, -2.403], [-1.602, 2.266, -2.403], [0.0, 3.399, -2.403], [-3.205, 4.532, -0.801], [-1.602, 5.665, -0.801], [0.0, 0.0, -0.801], [-4.807, 5.665, -0.801], [0.0, 4.532, -0.801], [-1.602, 1.133, -0.801], [-1.602, 6.798, 0.801], [-3.205, 3.399, 0.801], [1.602, 2.266, 0.801], [-3.205, 7.931, 0.801], [-1.602, 2.266, 0.801], [0.0, 3.399, 0.801], [-3.205, 4.532, 2.403], [-1.602, 5.665, 2.403], [0.0, 0.0, 2.403], [-4.807, 5.665, 2.403], [0.0, 4.532, 2.403], [-1.602, 1.133, 2.403], [-1.602, 6.798, 4.006], [-3.205, 3.399, 4.006], [1.602, 2.266, 4.006], [-3.205, 7.931, 4.006], [-1.602, 2.266, 4.006], [0.0, 3.399, 4.006], [-3.208, 4.529, 5.611], [-1.604, 5.663, 5.606], [-0.009, -0.004, 5.623], [-4.811, 5.661, 5.622], [0.0, 4.531, 5.598], [-1.608, 1.135, 5.607], [-0.0, 3.388, 7.184], [-1.608, 6.799, 7.209], [-1.602, 2.26, 7.217], [-3.217, 3.406, 7.228], [-3.208, 7.921, 7.238], [1.592, 2.254, 7.244], [-0.011, 4.54, 8.739], [-1.606, 5.653, 8.788], [1.613, 5.637, 8.821], [-3.226, 4.544, 8.851], [-3.19, 9.014, 8.884], [-4.839, 5.68, 8.894], [-0.086, 3.475, 10.346], [-1.631, 2.304, 10.362], [-3.198, 3.427, 10.443], [-1.44, 6.665, 10.45], [-3.165, 7.802, 10.496], [1.537, 2.307, 10.549], [-0.705, 5.124, 11.8], [-1.802, 1.412, 12.09], [-4.921, 5.958, 12.294], [3.117, 4.521, 12.343], [-3.392, 3.709, 13.679], [0.706, 3.609, 14.341], [-1.505, 5.58, 18.042], [0.084, 0.943, 18.11], [-3.124, 3.286, 21.823], [1.652, 3.254, 21.703], [-1.542, 5.562, 25.647], [0.052, 1.006, 25.315]]}, "structure_relaxed_in_r2scan": {"lattice_angstrom": [[3.205, 4.532, 0.0], [-6.409, 4.532, 0.0], [-2.589, -1.376, 40.284]], "species": ["K", "K", "K", "P", "P", "P", "P", "B", "P", "P", "B", "B", "B", "P", "B", "P", "B", "P", "B", "P", "B", "P", "B", "P", "B", "P", "B", "P", "B", "P", "B", "P", "B", "P", "B", "P", "B", "P", "B", "P", "B", "P", "B", "P", "B", "P", "B", "P", "B", "P", "B", "P", "B", "P", "B", "P", "B", "P", "B", "P", "P", "B", "B", "P", "P", "B", "B", "P", "P", "B", "B", "P", "P", "B", "P", "B", "P", "B", "P", "P", "P", "P", "K", "K", "K", "K", "K", "K", "K", "K"], "cartesian_positions_angstrom": [[-5.58, 4.877, -11.246], [-1.375, 5.346, -10.882], [1.134, 3.364, -9.498], [-1.819, 2.14, -9.227], [-3.363, 3.678, -8.922], [-2.283, 7.428, -8.593], [1.629, 5.582, -7.304], [-6.248, 4.41, -7.25], [-4.796, 5.712, -7.269], [-1.68, 5.724, -7.141], [-3.224, 4.569, -7.175], [-0.042, 4.717, -7.053], [-1.619, 6.832, -5.552], [-3.195, 3.395, -5.624], [1.593, 2.263, -5.62], [-3.22, 7.931, -5.585], [-1.585, 2.25, -5.642], [-0.01, 3.408, -5.643], [-3.205, 4.532, -4.006], [-1.602, 5.665, -4.006], [0.0, 0.0, -4.006], [-4.807, 5.665, -4.006], [0.0, 4.532, -4.006], [-1.602, 1.133, -4.006], [-1.602, 6.798, -2.403], [-3.205, 3.399, -2.403], [1.602, 2.266, -2.403], [-3.205, 7.931, -2.403], [-1.602, 2.266, -2.403], [0.0, 3.399, -2.403], [-3.205, 4.532, -0.801], [-1.602, 5.665, -0.801], [0.0, 0.0, -0.801], [-4.807, 5.665, -0.801], [0.0, 4.532, -0.801], [-1.602, 1.133, -0.801], [-1.602, 6.798, 0.801], [-3.205, 3.399, 0.801], [1.602, 2.266, 0.801], [-3.205, 7.931, 0.801], [-1.602, 2.266, 0.801], [0.0, 3.399, 0.801], [-3.205, 4.532, 2.403], [-1.602, 5.665, 2.403], [0.0, 0.0, 2.403], [-4.807, 5.665, 2.403], [0.0, 4.532, 2.403], [-1.602, 1.133, 2.403], [-1.602, 6.798, 4.006], [-3.205, 3.399, 4.006], [1.602, 2.266, 4.006], [-3.205, 7.931, 4.006], [-1.602, 2.266, 4.006], [0.0, 3.399, 4.006], [-3.204, 4.526, 5.609], [-1.603, 5.664, 5.603], [-0.006, -0.001, 5.619], [-4.806, 5.662, 5.62], [-0.0, 4.532, 5.594], [-1.605, 1.135, 5.606], [0.002, 3.392, 7.18], [-1.606, 6.806, 7.198], [-1.598, 2.258, 7.213], [-3.21, 3.407, 7.224], [-3.204, 7.925, 7.229], [1.594, 2.258, 7.232], [-0.012, 4.548, 8.735], [-1.6, 5.665, 8.775], [1.618, 5.644, 8.817], [-3.215, 4.551, 8.83], [-3.185, 9.023, 8.864], [-4.83, 5.682, 8.872], [-0.084, 3.482, 10.337], [-1.614, 2.3, 10.353], [-3.178, 3.438, 10.442], [-1.436, 6.673, 10.445], [-3.166, 7.807, 10.474], [1.541, 2.312, 10.517], [-0.725, 5.142, 11.786], [-1.779, 1.43, 12.102], [-4.91, 5.934, 12.262], [3.11, 4.498, 12.327], [-3.375, 3.719, 13.656], [0.702, 3.614, 14.306], [-1.548, 5.545, 18.085], [0.055, 0.984, 18.129], [-3.154, 3.27, 21.849], [1.677, 3.286, 21.753], [-1.564, 5.514, 25.56], [0.065, 1.014, 25.29]]}}], "notes_on_the_results": {"notes": ["in cell 1 the two interfaces together are rich in the semiconductor's anions, as the search could choose among a face's endings and add atoms; a real contact with fewer to draw on could have another barrier", "the search could add or remove atoms at the chemical potentials given, as if from a reservoir, and the interface energy includes what that gained; had the two crystals been their only source, with pure elements left over, the same cells would give 1.56 J/m², or less if those elements reacted in turn"]}, "run_times": ["structure search with the learned potential PET-MAD (90 atoms): 400 s on 16 vCPUs (AMD EPYC).", "r²SCAN relaxation in our DFT code (90 atoms): 31 s on 16 vCPUs (AMD EPYC).", "r²SCAN single point in our DFT code (90 atoms): 120 s on 16 vCPUs (AMD EPYC)."]}